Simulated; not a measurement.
{"material": "amorphous Si₀.₉Nd₀.₁O₁.₉₅ on GaN", "family": "amorphous insulators on GaN and silicon carbide", "design": {"channel": "GaN", "host": "Si", "guest": "Nd", "share": 0.1, "nitrogen": 0}, "what": "one periodic stack of amorphous Si₀.₉Nd₀.₁O₁.₉₅ and GaN(0001), with two interfaces", "formula": "Ga120Nd4H18N120O87Si36", "method": "Quenched from the melt with the learned potential PET-MAD, and partly relaxed in r²SCAN (our DFT code) with the channel's inner planes held. The barriers use this stack's line-up, HSE06 edges for the channel, and dielectric-dependent PBE0 edges for the vibrating glass. The channel is two mirrored halves, whose backs are capped with hydrogen and face each other across a gap.", "check_against_measurements": {"summary": "Barriers for holes were compared with 18 photoemission values from three groups, mostly of simple oxides on GaN. A change of insulator within one group's values was 0.63 eV off, against 1.03 eV for predicting no change, but among the metal oxides alone it was hardly better than predicting no change. Barriers for electrons failed the same check (1.6 eV off, no better than no change), and oxynitrides, the interface's own dipole and the other properties are unchecked.", "properties": {"barrier for holes": {"bar": "missed, with an error in a change of 0.63 eV, where 0.5 was allowed and predicting no change gives 1.03", "least_change_taken_as_resolved": "0.65 eV"}}, "failed": {"barrier for electrons": "an error in a change of 1.63 eV, against a bar of 0.50 and 1.60 for predicting no change"}}, "known_limit": "Against 12 measured cases on GaN and SiC, ten of this method's conduction edges were within about 0.8 eV, as often high as low. MgO's was about 3 eV too low, and that of an oxide of Al and Ti 1.5 eV too high. So a change in the barrier for electrons between insulators was no better than predicting none. Where our DFT code holds a lanthanide's 4f shell in the core, it uses pslibrary's PAW files with an added f projector. That projector was set by agreement with VASP, so a repeat in VASP isn't wholly independent.", "caveats": ["The learned potential treated Nd as La. DFT has Nd with its 4f shell in the core, so the edges leave out any 4f levels.", "By our own rule, a cell is partly crystallised if its cations' strongest Bragg peak is over half a perfect crystal's. Glassy ones have 0.15 to 0.4 of it, and some lie between.", "The hybrid's gaps of these glasses can miss those of real films by about 2 eV either way. Silica's is 9.9 eV against a measured 8.9 (Afanas'ev and Stesmans, 2000), and MgO's barriers on GaN are 2.3 eV for holes and 0.1 for electrons, against a measured 1.2 and 2.8 (Supardan and colleagues, 2019)."], "against_photoemission": "This very pair wasn't compared. In the check's SiO₂ on GaN, the barrier for holes is within 0.1 eV of the median of 2 series of measurements (whose values span 1.2 eV). This design may miss by another amount.", "quench_ps": 13.8, "partly_crystallised": false, "strongest_bragg_peak_of_the_cations": 0.21, "barriers_ev": {"electrons": 4.417, "holes": 1.131}, "r2scan_gap_at_one_k_point_ev": 1.271, "largest_force_left_ev_angstrom": 0.135, "structure_from_learned_potential": {"lattice_angstrom": [[9.567, 5.524, 0.0], [-9.567, 5.524, 0.0], [0.0, 0.0, 47.931]], "sites_fractional": [["Ga", 0.9949, 0.4917, 0.5857], ["Ga", 0.1494, 0.8159, 0.5849], ["Ga", 0.0027, 0.0058, 0.5819], ["Ga", 0.1716, 0.3419, 0.5853], ["Ga", 0.3342, 0.6658, 0.5846], ["Ga", 0.3337, 0.1608, 0.5846], ["Ga", 0.4987, 0.494, 0.584], ["Ga", 0.675, 0.8218, 0.5867], ["Ga", 0.4962, 0.9966, 0.5848], ["Ga", 0.6638, 0.3326, 0.5854], ["Ga", 0.8404, 0.6742, 0.5878], ["Ga", 0.825, 0.1638, 0.5839], ["N", 0.1623, 0.6587, 0.572], ["N", 0.3227, 0.9854, 0.5726], ["N", 0.1688, 0.171, 0.5727], ["N", 0.337, 0.5034, 0.5704], ["N", 0.5089, 0.8322, 0.5734], ["N", 0.4969, 0.3271, 0.571], ["N", 0.6678, 0.6575, 0.5713], ["N", 0.8318, 0.9986, 0.5733], ["N", 0.6624, 0.1654, 0.571], ["N", 0.8324, 0.5016, 0.5729], ["N", 0.9986, 0.8398, 0.5711], ["N", 0.9976, 0.3248, 0.5713], ["Ga", 0.166, 0.6652, 0.5312], ["Ga", 0.3318, 0.9977, 0.5314], ["Ga", 0.1678, 0.1684, 0.531], ["Ga", 0.3341, 0.5007, 0.5306], ["Ga", 0.5017, 0.833, 0.5319], ["Ga", 0.5003, 0.333, 0.5309], ["Ga", 0.667, 0.6652, 0.5311], ["Ga", 0.8322, 0.9997, 0.531], ["Ga", 0.666, 0.1672, 0.5308], ["Ga", 0.833, 0.5005, 0.532], ["Ga", 0.9994, 0.833, 0.5304], ["Ga", 0.0002, 0.3326, 0.531], ["N", 0.0, 0.5, 0.5178], ["N", 0.1667, 0.8333, 0.5178], ["N", 0.0, 0.0, 0.5178], ["N", 0.1667, 0.3333, 0.5178], ["N", 0.3333, 0.6667, 0.5178], ["N", 0.3333, 0.1667, 0.5178], ["N", 0.5, 0.5, 0.5178], ["N", 0.6667, 0.8333, 0.5178], ["N", 0.5, 0.0, 0.5178], ["N", 0.6667, 0.3333, 0.5178], ["N", 0.8333, 0.6667, 0.5178], ["N", 0.8333, 0.1667, 0.5178], ["Ga", 0.0, 0.5, 0.477], ["Ga", 0.1667, 0.8333, 0.477], ["Ga", 0.0, 0.0, 0.477], ["Ga", 0.1667, 0.3333, 0.477], ["Ga", 0.3333, 0.6667, 0.477], ["Ga", 0.3333, 0.1667, 0.477], ["Ga", 0.5, 0.5, 0.477], ["Ga", 0.6667, 0.8333, 0.477], ["Ga", 0.5, 0.0, 0.477], ["Ga", 0.6667, 0.3333, 0.477], ["Ga", 0.8333, 0.6667, 0.477], ["Ga", 0.8333, 0.1667, 0.477], ["N", 0.1667, 0.6667, 0.4637], ["N", 0.3333, 1.0, 0.4637], ["N", 0.1667, 0.1667, 0.4637], ["N", 0.3333, 0.5, 0.4637], ["N", 0.5, 0.8333, 0.4637], ["N", 0.5, 0.3333, 0.4637], ["N", 0.6667, 0.6667, 0.4637], ["N", 0.8333, 1.0, 0.4637], ["N", 0.6667, 0.1667, 0.4637], ["N", 0.8333, 0.5, 0.4637], ["N", 0.0, 0.8333, 0.4637], ["N", 1.0, 0.3333, 0.4637], ["Ga", 0.1667, 0.6667, 0.4228], ["Ga", 0.3333, 1.0, 0.4228], ["Ga", 0.1667, 0.1667, 0.4228], ["Ga", 0.3333, 0.5, 0.4228], ["Ga", 0.5, 0.8333, 0.4228], ["Ga", 0.5, 0.3333, 0.4228], ["Ga", 0.6667, 0.6667, 0.4228], ["Ga", 0.8333, 1.0, 0.4228], ["Ga", 0.6667, 0.1667, 0.4228], ["Ga", 0.8333, 0.5, 0.4228], ["Ga", 0.0, 0.8333, 0.4228], ["Ga", 1.0, 0.3333, 0.4228], ["N", 0.0, 0.5, 0.4095], ["N", 0.1667, 0.8333, 0.4095], ["N", 0.0, 0.0, 0.4095], ["N", 0.1667, 0.3333, 0.4095], ["N", 0.3333, 0.6667, 0.4095], ["N", 0.3333, 0.1667, 0.4095], ["N", 0.5, 0.5, 0.4095], ["N", 0.6667, 0.8333, 0.4095], ["N", 0.5, 0.0, 0.4095], ["N", 0.6667, 0.3333, 0.4095], ["N", 0.8333, 0.6667, 0.4095], ["N", 0.8333, 0.1667, 0.4095], ["Ga", 0.0, 0.5, 0.3686], ["Ga", 0.1667, 0.8333, 0.3686], ["Ga", 0.0, 0.0, 0.3686], ["Ga", 0.1667, 0.3333, 0.3686], ["Ga", 0.3333, 0.6667, 0.3686], ["Ga", 0.3333, 0.1667, 0.3686], ["Ga", 0.5, 0.5, 0.3686], ["Ga", 0.6667, 0.8333, 0.3686], ["Ga", 0.5, 0.0, 0.3686], ["Ga", 0.6667, 0.3333, 0.3686], ["Ga", 0.8333, 0.6667, 0.3686], ["Ga", 0.8333, 0.1667, 0.3686], ["N", 0.1667, 0.6667, 0.3553], ["N", 0.3333, 1.0, 0.3553], ["N", 0.1667, 0.1667, 0.3553], ["N", 0.3333, 0.5, 0.3553], ["N", 0.5, 0.8333, 0.3553], ["N", 0.5, 0.3333, 0.3553], ["N", 0.6667, 0.6667, 0.3553], ["N", 0.8333, 1.0, 0.3553], ["N", 0.6667, 0.1667, 0.3553], ["N", 0.8333, 0.5, 0.3553], ["N", 0.0, 0.8333, 0.3553], ["N", 1.0, 0.3333, 0.3553], ["H", 0.3333, 1.0, 0.334], ["H", 0.1667, 0.1667, 0.334], ["H", 0.3333, 0.5, 0.334], ["H", 0.5, 0.8333, 0.334], ["H", 0.6667, 0.6667, 0.334], ["H", 0.6667, 0.1667, 0.334], ["H", 0.8333, 0.5, 0.334], ["H", 0.0, 0.8333, 0.334], ["H", 1.0, 0.3333, 0.334], ["Ga", 0.0048, 0.4978, 0.0005], ["Ga", 0.1728, 0.8376, 0.0006], ["Ga", 0.0031, 0.9962, 0.9988], ["Ga", 0.1771, 0.332, 0.9989], ["Ga", 0.332, 0.661, 0.9987], ["Ga", 0.343, 0.1635, 0.9986], ["Ga", 0.5016, 0.497, 0.0003], ["Ga", 0.6656, 0.8278, 0.0026], ["Ga", 0.5053, 0.9968, 0.9982], ["Ga", 0.6667, 0.3352, 0.0006], ["Ga", 0.8426, 0.6665, 0.003], ["Ga", 0.8364, 0.1673, 0.0067], ["N", 0.1683, 0.667, 0.0127], ["N", 0.3442, 0.9997, 0.0137], ["N", 0.1709, 0.1605, 0.0117], ["N", 0.3359, 0.4992, 0.0141], ["N", 0.4993, 0.8286, 0.0131], ["N", 0.5026, 0.3332, 0.0145], ["N", 0.6722, 0.6642, 0.0132], ["N", 0.8351, 0.9984, 0.0134], ["N", 0.6684, 0.1667, 0.0128], ["N", 0.8382, 0.4981, 0.0149], ["N", 0.0039, 0.8352, 0.0144], ["N", 0.0079, 0.3311, 0.0129], ["Ga", 0.1675, 0.6674, 0.0538], ["Ga", 0.3352, 0.0007, 0.054], ["Ga", 0.168, 0.1658, 0.0532], ["Ga", 0.3338, 0.5003, 0.0541], ["Ga", 0.4984, 0.8324, 0.054], ["Ga", 0.4998, 0.3333, 0.0544], ["Ga", 0.6667, 0.6651, 0.0545], ["Ga", 0.8342, 0.9987, 0.055], ["Ga", 0.6646, 0.1664, 0.0545], ["Ga", 0.8338, 0.4994, 0.0548], ["Ga", 0.0011, 0.8342, 0.0547], ["Ga", 0.0033, 0.3351, 0.0547], ["N", 0.0, 0.5, 0.0675], ["N", 0.1667, 0.8333, 0.0675], ["N", 0.0, 0.0, 0.0675], ["N", 0.1667, 0.3333, 0.0675], ["N", 0.3333, 0.6667, 0.0675], ["N", 0.3333, 0.1667, 0.0675], ["N", 0.5, 0.5, 0.0675], ["N", 0.6667, 0.8333, 0.0675], ["N", 0.5, 0.0, 0.0675], ["N", 0.6667, 0.3333, 0.0675], ["N", 0.8333, 0.6667, 0.0675], ["N", 0.8333, 0.1667, 0.0675], ["Ga", 0.0, 0.5, 0.1084], ["Ga", 0.1667, 0.8333, 0.1084], ["Ga", 0.0, 0.0, 0.1084], ["Ga", 0.1667, 0.3333, 0.1084], ["Ga", 0.3333, 0.6667, 0.1084], ["Ga", 0.3333, 0.1667, 0.1084], ["Ga", 0.5, 0.5, 0.1084], ["Ga", 0.6667, 0.8333, 0.1084], ["Ga", 0.5, 0.0, 0.1084], ["Ga", 0.6667, 0.3333, 0.1084], ["Ga", 0.8333, 0.6667, 0.1084], ["Ga", 0.8333, 0.1667, 0.1084], ["N", 0.1667, 0.6667, 0.1217], ["N", 0.3333, 1.0, 0.1217], ["N", 0.1667, 0.1667, 0.1217], ["N", 0.3333, 0.5, 0.1217], ["N", 0.5, 0.8333, 0.1217], ["N", 0.5, 0.3333, 0.1217], ["N", 0.6667, 0.6667, 0.1217], ["N", 0.8333, 1.0, 0.1217], ["N", 0.6667, 0.1667, 0.1217], ["N", 0.8333, 0.5, 0.1217], ["N", 0.0, 0.8333, 0.1217], ["N", 1.0, 0.3333, 0.1217], ["Ga", 0.1667, 0.6667, 0.1626], ["Ga", 0.3333, 1.0, 0.1626], ["Ga", 0.1667, 0.1667, 0.1626], ["Ga", 0.3333, 0.5, 0.1626], ["Ga", 0.5, 0.8333, 0.1626], ["Ga", 0.5, 0.3333, 0.1626], ["Ga", 0.6667, 0.6667, 0.1626], ["Ga", 0.8333, 1.0, 0.1626], ["Ga", 0.6667, 0.1667, 0.1626], ["Ga", 0.8333, 0.5, 0.1626], ["Ga", 0.0, 0.8333, 0.1626], ["Ga", 1.0, 0.3333, 0.1626], ["N", 0.0, 0.5, 0.1759], ["N", 0.1667, 0.8333, 0.1759], ["N", 0.0, 0.0, 0.1759], ["N", 0.1667, 0.3333, 0.1759], ["N", 0.3333, 0.6667, 0.1759], ["N", 0.3333, 0.1667, 0.1759], ["N", 0.5, 0.5, 0.1759], ["N", 0.6667, 0.8333, 0.1759], ["N", 0.5, 0.0, 0.1759], ["N", 0.6667, 0.3333, 0.1759], ["N", 0.8333, 0.6667, 0.1759], ["N", 0.8333, 0.1667, 0.1759], ["Ga", 0.0, 0.5, 0.2167], ["Ga", 0.1667, 0.8333, 0.2167], ["Ga", 0.0, 0.0, 0.2167], ["Ga", 0.1667, 0.3333, 0.2167], ["Ga", 0.3333, 0.6667, 0.2167], ["Ga", 0.3333, 0.1667, 0.2167], ["Ga", 0.5, 0.5, 0.2167], ["Ga", 0.6667, 0.8333, 0.2167], ["Ga", 0.5, 0.0, 0.2167], ["Ga", 0.6667, 0.3333, 0.2167], ["Ga", 0.8333, 0.6667, 0.2167], ["Ga", 0.8333, 0.1667, 0.2167], ["N", 0.1667, 0.6667, 0.2301], ["N", 0.3333, 1.0, 0.2301], ["N", 0.1667, 0.1667, 0.2301], ["N", 0.3333, 0.5, 0.2301], ["N", 0.5, 0.8333, 0.2301], ["N", 0.5, 0.3333, 0.2301], ["N", 0.6667, 0.6667, 0.2301], ["N", 0.8333, 1.0, 0.2301], ["N", 0.6667, 0.1667, 0.2301], ["N", 0.8333, 0.5, 0.2301], ["N", 0.0, 0.8333, 0.2301], ["N", 1.0, 0.3333, 0.2301], ["H", 0.3333, 1.0, 0.2514], ["H", 0.1667, 0.1667, 0.2514], ["H", 0.3333, 0.5, 0.2514], ["H", 0.5, 0.8333, 0.2514], ["H", 0.6667, 0.6667, 0.2514], ["H", 0.6667, 0.1667, 0.2514], ["H", 0.8333, 0.5, 0.2514], ["H", 0.0, 0.8333, 0.2514], ["H", 1.0, 0.3333, 0.2514], ["O", 0.8501, 0.6899, 0.796], ["O", 0.3462, 0.7768, 0.6746], ["O", 0.0888, 0.0806, 0.6395], ["O", 0.3189, 0.6893, 0.6218], ["Si", 0.9613, 0.6801, 0.6486], ["O", 0.9507, 0.9655, 0.9614], ["O", 0.7012, 0.7167, 0.8615], ["O", 0.5444, 0.704, 0.7147], ["Nd", 0.5726, 0.5587, 0.8962], ["O", 0.8289, 0.3381, 0.6645], ["O", 0.368, 0.3081, 0.9228], ["O", 0.1638, 0.5955, 0.7108], ["O", 0.7563, 0.988, 0.9269], ["O", 0.2533, 0.0975, 0.728], ["Si", 0.5973, 0.9041, 0.9413], ["Si", 0.9956, 0.1, 0.6649], ["Si", 0.4796, 0.1291, 0.8356], ["Si", 0.7972, 0.8123, 0.6518], ["Si", 0.2925, 0.0201, 0.7054], ["Si", 0.9142, 0.7114, 0.9305], ["Si", 0.6245, 0.0219, 0.6414], ["O", 0.7129, 0.7762, 0.7583], ["Si", 0.906, 0.2941, 0.6421], ["O", 0.3079, 0.3029, 0.6602], ["Si", 0.7147, 0.3802, 0.6531], ["O", 0.5113, 0.5201, 0.7565], ["O", 0.206, 0.5923, 0.9026], ["O", 0.2836, 0.7949, 0.9323], ["O", 0.0621, 0.1152, 0.6943], ["O", 0.3095, 0.0408, 0.9194], ["O", 0.8538, 0.9328, 0.8008], ["O", 0.2942, 0.5401, 0.8052], ["O", 0.3682, 0.1278, 0.8143], ["Si", 0.1966, 0.7235, 0.6906], ["O", 0.6656, 0.8229, 0.963], ["Si", 0.5341, 0.6043, 0.6888], ["O", 0.8043, 0.7674, 0.9242], ["O", 0.4575, 0.0695, 0.7086], ["O", 0.9737, 0.1295, 0.8378], ["Si", 0.3007, 0.4588, 0.8325], ["O", 0.7229, 0.2321, 0.7174], ["O", 0.37, 0.2752, 0.772], ["Nd", 0.8947, 0.6586, 0.841], ["O", 0.4385, 0.7069, 0.7623], ["O", 0.5672, 0.2604, 0.9152], ["Si", 0.8137, 0.8973, 0.9432], ["O", 0.1803, 0.4415, 0.8549], ["O", 0.6324, 0.1921, 0.8204], ["O", 0.1246, 0.0905, 0.7984], ["O", 0.9236, 0.4696, 0.738], ["O", 0.1128, 0.3759, 0.7401], ["O", 0.4483, 0.5528, 0.85], ["Si", 0.7159, 0.3337, 0.801], ["Si", 0.771, 0.774, 0.7897], ["O", 0.743, 0.246, 0.8796], ["Si", 0.2167, 0.8907, 0.9342], ["O", 0.6721, 0.6928, 0.6702], ["O", 0.5746, 0.8523, 0.6432], ["O", 0.3147, 0.6294, 0.9618], ["Nd", 0.9013, 0.2833, 0.8469], ["Si", 0.6324, 0.2965, 0.8835], ["O", 0.7529, 0.2793, 0.7727], ["O", 0.7033, 0.3728, 0.9636], ["O", 0.8038, 0.5489, 0.6521], ["O", 0.491, 0.49, 0.9626], ["Si", 0.3468, 0.4138, 0.9443], ["O", 0.7828, 0.139, 0.6253], ["O", 0.7754, 0.7927, 0.6175], ["O", 0.3486, 0.796, 0.8025], ["Si", 0.3084, 0.6603, 0.7831], ["O", 0.8556, 0.5494, 0.9207], ["Si", 0.0876, 0.5049, 0.739], ["O", 0.6214, 0.6899, 0.8076], ["Si", 0.164, 0.5719, 0.8704], ["Si", 0.3953, 0.8234, 0.835], ["O", 0.5951, 0.2967, 0.6766], ["Si", 0.2542, 0.1425, 0.6486], ["Si", 0.3528, 0.4358, 0.6398], ["O", 0.5527, 0.9893, 0.9612], ["O", 0.2055, 0.8505, 0.7082], ["Si", 0.2868, 0.201, 0.8013], ["O", 0.0059, 0.5275, 0.8646], ["O", 0.0012, 0.2466, 0.6577], ["O", 0.6357, 0.3827, 0.7424], ["O", 0.6134, 0.3987, 0.7954], ["O", 0.4066, 0.5844, 0.6619], ["O", 0.9735, 0.4188, 0.6205], ["O", 0.6588, 0.3232, 0.6228], ["Si", 0.9919, 0.0122, 0.8212], ["O", 0.4292, 0.9733, 0.8453], ["O", 0.2678, 0.7119, 0.8535], ["Si", 0.8498, 0.4871, 0.9522], ["O", 0.9392, 0.8073, 0.6586], ["O", 0.2733, 0.0543, 0.6728], ["O", 0.2179, 0.3978, 0.6215], ["O", 0.4699, 0.452, 0.6995], ["O", 0.005, 0.8959, 0.8395], ["O", 0.364, 0.5287, 0.9211], ["Si", 0.7631, 0.3449, 0.7419], ["Si", 0.4184, 0.1953, 0.9311], ["O", 0.8518, 0.4347, 0.8186], ["O", 0.1782, 0.9052, 0.9661], ["O", 0.6855, 0.4609, 0.8763], ["O", 0.494, 0.2169, 0.8632], ["O", 0.0011, 0.7027, 0.6149], ["O", 0.0627, 0.8162, 0.9182], ["O", 0.2994, 0.3197, 0.8234], ["O", 0.0784, 0.671, 0.6663], ["O", 0.5352, 0.816, 0.8417], ["O", 0.6346, 0.0753, 0.6725], ["Nd", 0.2417, 0.2893, 0.7188], ["O", 0.3387, 0.1501, 0.6216], ["Si", 0.6026, 0.1715, 0.6938], ["Si", 0.41, 0.733, 0.6492], ["Si", 0.554, 0.6788, 0.7479], ["O", 0.5062, 0.0192, 0.6222], ["O", 0.2045, 0.327, 0.9617], ["O", 0.9792, 0.4734, 0.9625], ["Si", 0.5358, 0.3944, 0.7661], ["Si", 0.323, 0.6663, 0.9281], ["O", 0.4234, 0.1842, 0.9645], ["Si", 0.5868, 0.7036, 0.8392], ["O", 0.165, 0.6079, 0.7662], ["O", 0.4932, 0.4895, 0.6221], ["O", 0.4944, 0.7859, 0.92], ["O", 0.8873, 0.6564, 0.9641], ["O", 0.8362, 0.9699, 0.6604]]}, "structure_after_r2scan": {"lattice_angstrom": [[9.567, 5.524, 0.0], [-9.567, 5.524, 0.0], [0.0, 0.0, 47.931]], "sites_fractional": [["Ga", 0.9943, 0.4916, 0.5854], ["Ga", 0.1504, 0.8208, 0.5856], ["Ga", 0.0007, 0.0068, 0.5819], ["Ga", 0.1708, 0.3432, 0.5853], ["Ga", 0.3323, 0.6678, 0.5849], ["Ga", 0.3315, 0.1619, 0.5857], ["Ga", 0.4986, 0.4978, 0.5847], ["Ga", 0.6729, 0.8255, 0.5877], ["Ga", 0.4953, 0.9983, 0.5851], ["Ga", 0.6623, 0.3337, 0.5855], ["Ga", 0.8435, 0.6719, 0.5864], ["Ga", 0.8244, 0.1659, 0.585], ["N", 0.1597, 0.661, 0.5722], ["N", 0.3231, 0.9888, 0.5726], ["N", 0.1675, 0.1723, 0.5726], ["N", 0.3365, 0.506, 0.5704], ["N", 0.5074, 0.8338, 0.5734], ["N", 0.4945, 0.3288, 0.5716], ["N", 0.6709, 0.6616, 0.5723], ["N", 0.8305, 0.0011, 0.5732], ["N", 0.6624, 0.1672, 0.5714], ["N", 0.8318, 0.5003, 0.5723], ["N", 0.999, 0.8418, 0.5706], ["N", 0.9969, 0.3255, 0.5713], ["Ga", 0.1656, 0.6657, 0.5314], ["Ga", 0.3318, 0.9982, 0.5317], ["Ga", 0.1678, 0.1687, 0.5313], ["Ga", 0.3341, 0.5011, 0.5308], ["Ga", 0.5017, 0.8334, 0.5322], ["Ga", 0.4995, 0.333, 0.5314], ["Ga", 0.6674, 0.6657, 0.5317], ["Ga", 0.8319, 0.0001, 0.5313], ["Ga", 0.6662, 0.1673, 0.5311], ["Ga", 0.8328, 0.4999, 0.5317], ["Ga", 0.9999, 0.8337, 0.5303], ["Ga", 0.9999, 0.3322, 0.5311], ["N", 0.0, 0.5, 0.5178], ["N", 0.1667, 0.8333, 0.5178], ["N", 0.0, 0.0, 0.5178], ["N", 0.1667, 0.3333, 0.5178], ["N", 0.3333, 0.6667, 0.5178], ["N", 0.3333, 0.1667, 0.5178], ["N", 0.5, 0.5, 0.5178], ["N", 0.6667, 0.8333, 0.5178], ["N", 0.5, 0.0, 0.5178], ["N", 0.6667, 0.3333, 0.5178], ["N", 0.8333, 0.6667, 0.5178], ["N", 0.8333, 0.1667, 0.5178], ["Ga", 0.0, 0.5, 0.477], ["Ga", 0.1667, 0.8333, 0.477], ["Ga", 0.0, 0.0, 0.477], ["Ga", 0.1667, 0.3333, 0.477], ["Ga", 0.3333, 0.6667, 0.477], ["Ga", 0.3333, 0.1667, 0.477], ["Ga", 0.5, 0.5, 0.477], ["Ga", 0.6667, 0.8333, 0.477], ["Ga", 0.5, 0.0, 0.477], ["Ga", 0.6667, 0.3333, 0.477], ["Ga", 0.8333, 0.6667, 0.477], ["Ga", 0.8333, 0.1667, 0.477], ["N", 0.1667, 0.6667, 0.4637], ["N", 0.3333, 1.0, 0.4637], ["N", 0.1667, 0.1667, 0.4637], ["N", 0.3333, 0.5, 0.4637], ["N", 0.5, 0.8333, 0.4637], ["N", 0.5, 0.3333, 0.4637], ["N", 0.6667, 0.6667, 0.4637], ["N", 0.8333, 1.0, 0.4637], ["N", 0.6667, 0.1667, 0.4637], ["N", 0.8333, 0.5, 0.4637], ["N", 0.0, 0.8333, 0.4637], ["N", 1.0, 0.3333, 0.4637], ["Ga", 0.1667, 0.6667, 0.4228], ["Ga", 0.3333, 1.0, 0.4228], ["Ga", 0.1667, 0.1667, 0.4228], ["Ga", 0.3333, 0.5, 0.4228], ["Ga", 0.5, 0.8333, 0.4228], ["Ga", 0.5, 0.3333, 0.4228], ["Ga", 0.6667, 0.6667, 0.4228], ["Ga", 0.8333, 1.0, 0.4228], ["Ga", 0.6667, 0.1667, 0.4228], ["Ga", 0.8333, 0.5, 0.4228], ["Ga", 0.0, 0.8333, 0.4228], ["Ga", 1.0, 0.3333, 0.4228], ["N", 0.0, 0.5, 0.4095], ["N", 0.1667, 0.8333, 0.4095], ["N", 0.0, 0.0, 0.4095], ["N", 0.1667, 0.3333, 0.4095], ["N", 0.3333, 0.6667, 0.4095], ["N", 0.3333, 0.1667, 0.4095], ["N", 0.5, 0.5, 0.4095], ["N", 0.6667, 0.8333, 0.4095], ["N", 0.5, 0.0, 0.4095], ["N", 0.6667, 0.3333, 0.4095], ["N", 0.8333, 0.6667, 0.4095], ["N", 0.8333, 0.1667, 0.4095], ["Ga", 0.0, 0.5, 0.3686], ["Ga", 0.1667, 0.8333, 0.3686], ["Ga", 0.0, 0.0, 0.3686], ["Ga", 0.1667, 0.3333, 0.3686], ["Ga", 0.3333, 0.6667, 0.3686], ["Ga", 0.3333, 0.1667, 0.3686], ["Ga", 0.5, 0.5, 0.3686], ["Ga", 0.6667, 0.8333, 0.3686], ["Ga", 0.5, 0.0, 0.3686], ["Ga", 0.6667, 0.3333, 0.3686], ["Ga", 0.8333, 0.6667, 0.3686], ["Ga", 0.8333, 0.1667, 0.3686], ["N", 0.1667, 0.6667, 0.3553], ["N", 0.3333, 1.0, 0.3553], ["N", 0.1667, 0.1667, 0.3553], ["N", 0.3333, 0.5, 0.3553], ["N", 0.5, 0.8333, 0.3553], ["N", 0.5, 0.3333, 0.3553], ["N", 0.6667, 0.6667, 0.3553], ["N", 0.8333, 1.0, 0.3553], ["N", 0.6667, 0.1667, 0.3553], ["N", 0.8333, 0.5, 0.3553], ["N", 0.0, 0.8333, 0.3553], ["N", 1.0, 0.3333, 0.3553], ["H", 0.3333, 1.0, 0.334], ["H", 0.1667, 0.1667, 0.334], ["H", 0.3333, 0.5, 0.334], ["H", 0.5, 0.8333, 0.334], ["H", 0.6667, 0.6667, 0.334], ["H", 0.6667, 0.1667, 0.334], ["H", 0.8333, 0.5, 0.334], ["H", 0.0, 0.8333, 0.334], ["H", 1.0, 0.3333, 0.334], ["Ga", 0.0034, 0.5, 0.0008], ["Ga", 0.1709, 0.8377, 0.0002], ["Ga", 0.0014, 0.9969, 0.9984], ["Ga", 0.1747, 0.335, 0.9988], ["Ga", 0.3303, 0.6645, 0.9984], ["Ga", 0.3399, 0.1657, 0.9985], ["Ga", 0.4989, 0.4992, 0.9998], ["Ga", 0.664, 0.8296, 0.0022], ["Ga", 0.5045, 0.9991, 0.9982], ["Ga", 0.6655, 0.3359, 0.0002], ["Ga", 0.84, 0.6675, 0.0023], ["Ga", 0.8348, 0.1685, 0.0063], ["N", 0.1668, 0.6685, 0.0132], ["N", 0.3421, 0.0014, 0.0133], ["N", 0.1685, 0.1629, 0.0115], ["N", 0.3342, 0.5025, 0.014], ["N", 0.4986, 0.8309, 0.0131], ["N", 0.5016, 0.3356, 0.014], ["N", 0.6704, 0.666, 0.013], ["N", 0.8339, 0.9996, 0.0134], ["N", 0.6673, 0.1683, 0.0132], ["N", 0.8359, 0.4998, 0.0147], ["N", 0.0019, 0.8356, 0.0142], ["N", 0.0058, 0.3326, 0.0132], ["Ga", 0.1673, 0.6677, 0.0538], ["Ga", 0.3349, 0.0007, 0.0537], ["Ga", 0.1675, 0.1661, 0.053], ["Ga", 0.3336, 0.501, 0.0539], ["Ga", 0.4983, 0.8327, 0.0538], ["Ga", 0.4999, 0.3338, 0.054], ["Ga", 0.6666, 0.6653, 0.0541], ["Ga", 0.834, 0.9988, 0.0547], ["Ga", 0.6644, 0.1667, 0.0545], ["Ga", 0.8335, 0.4998, 0.0546], ["Ga", 0.0007, 0.8339, 0.0544], ["Ga", 0.0029, 0.3351, 0.0546], ["N", 0.0, 0.5, 0.0675], ["N", 0.1667, 0.8333, 0.0675], ["N", 0.0, 0.0, 0.0675], ["N", 0.1667, 0.3333, 0.0675], ["N", 0.3333, 0.6667, 0.0675], ["N", 0.3333, 0.1667, 0.0675], ["N", 0.5, 0.5, 0.0675], ["N", 0.6667, 0.8333, 0.0675], ["N", 0.5, 0.0, 0.0675], ["N", 0.6667, 0.3333, 0.0675], ["N", 0.8333, 0.6667, 0.0675], ["N", 0.8333, 0.1667, 0.0675], ["Ga", 0.0, 0.5, 0.1084], ["Ga", 0.1667, 0.8333, 0.1084], ["Ga", 0.0, 0.0, 0.1084], ["Ga", 0.1667, 0.3333, 0.1084], ["Ga", 0.3333, 0.6667, 0.1084], ["Ga", 0.3333, 0.1667, 0.1084], ["Ga", 0.5, 0.5, 0.1084], ["Ga", 0.6667, 0.8333, 0.1084], ["Ga", 0.5, 0.0, 0.1084], ["Ga", 0.6667, 0.3333, 0.1084], ["Ga", 0.8333, 0.6667, 0.1084], ["Ga", 0.8333, 0.1667, 0.1084], ["N", 0.1667, 0.6667, 0.1217], ["N", 0.3333, 1.0, 0.1217], ["N", 0.1667, 0.1667, 0.1217], ["N", 0.3333, 0.5, 0.1217], ["N", 0.5, 0.8333, 0.1217], ["N", 0.5, 0.3333, 0.1217], ["N", 0.6667, 0.6667, 0.1217], ["N", 0.8333, 1.0, 0.1217], ["N", 0.6667, 0.1667, 0.1217], ["N", 0.8333, 0.5, 0.1217], ["N", 0.0, 0.8333, 0.1217], ["N", 1.0, 0.3333, 0.1217], ["Ga", 0.1667, 0.6667, 0.1626], ["Ga", 0.3333, 1.0, 0.1626], ["Ga", 0.1667, 0.1667, 0.1626], ["Ga", 0.3333, 0.5, 0.1626], ["Ga", 0.5, 0.8333, 0.1626], ["Ga", 0.5, 0.3333, 0.1626], ["Ga", 0.6667, 0.6667, 0.1626], ["Ga", 0.8333, 1.0, 0.1626], ["Ga", 0.6667, 0.1667, 0.1626], ["Ga", 0.8333, 0.5, 0.1626], ["Ga", 0.0, 0.8333, 0.1626], ["Ga", 1.0, 0.3333, 0.1626], ["N", 0.0, 0.5, 0.1759], ["N", 0.1667, 0.8333, 0.1759], ["N", 0.0, 0.0, 0.1759], ["N", 0.1667, 0.3333, 0.1759], ["N", 0.3333, 0.6667, 0.1759], ["N", 0.3333, 0.1667, 0.1759], ["N", 0.5, 0.5, 0.1759], ["N", 0.6667, 0.8333, 0.1759], ["N", 0.5, 0.0, 0.1759], ["N", 0.6667, 0.3333, 0.1759], ["N", 0.8333, 0.6667, 0.1759], ["N", 0.8333, 0.1667, 0.1759], ["Ga", 0.0, 0.5, 0.2167], ["Ga", 0.1667, 0.8333, 0.2167], ["Ga", 0.0, 0.0, 0.2167], ["Ga", 0.1667, 0.3333, 0.2167], ["Ga", 0.3333, 0.6667, 0.2167], ["Ga", 0.3333, 0.1667, 0.2167], ["Ga", 0.5, 0.5, 0.2167], ["Ga", 0.6667, 0.8333, 0.2167], ["Ga", 0.5, 0.0, 0.2167], ["Ga", 0.6667, 0.3333, 0.2167], ["Ga", 0.8333, 0.6667, 0.2167], ["Ga", 0.8333, 0.1667, 0.2167], ["N", 0.1667, 0.6667, 0.2301], ["N", 0.3333, 1.0, 0.2301], ["N", 0.1667, 0.1667, 0.2301], ["N", 0.3333, 0.5, 0.2301], ["N", 0.5, 0.8333, 0.2301], ["N", 0.5, 0.3333, 0.2301], ["N", 0.6667, 0.6667, 0.2301], ["N", 0.8333, 1.0, 0.2301], ["N", 0.6667, 0.1667, 0.2301], ["N", 0.8333, 0.5, 0.2301], ["N", 0.0, 0.8333, 0.2301], ["N", 1.0, 0.3333, 0.2301], ["H", 0.3333, 1.0, 0.2514], ["H", 0.1667, 0.1667, 0.2514], ["H", 0.3333, 0.5, 0.2514], ["H", 0.5, 0.8333, 0.2514], ["H", 0.6667, 0.6667, 0.2514], ["H", 0.6667, 0.1667, 0.2514], ["H", 0.8333, 0.5, 0.2514], ["H", 0.0, 0.8333, 0.2514], ["H", 1.0, 0.3333, 0.2514], ["O", 0.8559, 0.7613, 0.7904], ["O", 0.3229, 0.7865, 0.6737], ["O", 0.0713, 0.0917, 0.643], ["O", 0.3137, 0.7012, 0.6212], ["Si", 0.9419, 0.6904, 0.6492], ["O", 0.9475, 0.9683, 0.9611], ["O", 0.7083, 0.7572, 0.8566], ["O", 0.5199, 0.7315, 0.7129], ["Nd", 0.5567, 0.6172, 0.893], ["O", 0.816, 0.352, 0.6641], ["O", 0.3611, 0.3249, 0.9225], ["O", 0.1534, 0.6083, 0.7109], ["O", 0.7567, 0.9928, 0.9261], ["O", 0.2452, 0.1126, 0.7306], ["Si", 0.599, 0.915, 0.941], ["Si", 0.9802, 0.111, 0.6687], ["Si", 0.4761, 0.1815, 0.8349], ["Si", 0.7753, 0.8224, 0.6547], ["Si", 0.2788, 0.0331, 0.7076], ["Si", 0.8986, 0.7021, 0.929], ["Si", 0.613, 0.0308, 0.6433], ["O", 0.7069, 0.8413, 0.754], ["Si", 0.8923, 0.3006, 0.6431], ["O", 0.3075, 0.3129, 0.6594], ["Si", 0.699, 0.3892, 0.6527], ["O", 0.5232, 0.5813, 0.7565], ["O", 0.1938, 0.6116, 0.9029], ["O", 0.2978, 0.8325, 0.9273], ["O", 0.0503, 0.1354, 0.6979], ["O", 0.2691, 0.0534, 0.9197], ["O", 0.8554, 0.0029, 0.795], ["O", 0.2902, 0.5748, 0.8019], ["O", 0.3653, 0.1775, 0.8128], ["Si", 0.1787, 0.7359, 0.6914], ["O", 0.6642, 0.8298, 0.9625], ["Si", 0.509, 0.6163, 0.6907], ["O", 0.7942, 0.7671, 0.9233], ["O", 0.4446, 0.0816, 0.7093], ["O", 0.9687, 0.2027, 0.8324], ["Si", 0.3007, 0.5087, 0.8309], ["O", 0.7083, 0.2593, 0.7185], ["O", 0.3716, 0.3319, 0.7705], ["Nd", 0.9101, 0.7396, 0.8341], ["O", 0.4306, 0.7573, 0.7614], ["O", 0.5397, 0.2395, 0.9147], ["Si", 0.812, 0.9004, 0.9426], ["O", 0.1812, 0.4962, 0.853], ["O", 0.6312, 0.25, 0.8208], ["O", 0.1268, 0.162, 0.7945], ["O", 0.9158, 0.4991, 0.7374], ["O", 0.1015, 0.4014, 0.744], ["O", 0.4513, 0.6141, 0.8467], ["Si", 0.7121, 0.3876, 0.8007], ["Si", 0.7731, 0.843, 0.7848], ["O", 0.7412, 0.3067, 0.8783], ["Si", 0.2028, 0.8993, 0.9329], ["O", 0.6523, 0.6952, 0.6727], ["O", 0.5599, 0.862, 0.6468], ["O", 0.3072, 0.6661, 0.9615], ["Nd", 0.9035, 0.3579, 0.8462], ["Si", 0.6139, 0.3288, 0.8863], ["O", 0.7427, 0.3227, 0.7732], ["O", 0.7012, 0.3658, 0.963], ["O", 0.7846, 0.5573, 0.65], ["O", 0.484, 0.5074, 0.9625], ["Si", 0.342, 0.4298, 0.9436], ["O", 0.7724, 0.1432, 0.6266], ["O", 0.7534, 0.8121, 0.6207], ["O", 0.3345, 0.826, 0.8051], ["Si", 0.3005, 0.7016, 0.7827], ["O", 0.8609, 0.5445, 0.9204], ["Si", 0.0781, 0.5305, 0.7404], ["O", 0.6272, 0.7539, 0.8036], ["Si", 0.1726, 0.6275, 0.8701], ["Si", 0.4059, 0.8756, 0.8358], ["O", 0.5803, 0.3109, 0.6765], ["Si", 0.2372, 0.1476, 0.6502], ["Si", 0.3439, 0.4459, 0.6401], ["O", 0.5583, 0.0009, 0.9615], ["O", 0.1915, 0.8626, 0.7096], ["Si", 0.29, 0.258, 0.8002], ["O", 0.0255, 0.6071, 0.8607], ["O", 0.986, 0.2568, 0.6601], ["O", 0.6335, 0.4281, 0.7412], ["O", 0.6124, 0.4543, 0.7943], ["O", 0.39, 0.593, 0.6619], ["O", 0.9595, 0.4179, 0.62], ["O", 0.6412, 0.3258, 0.6226], ["Si", 0.989, 0.0862, 0.8164], ["O", 0.4275, 0.0244, 0.8435], ["O", 0.3045, 0.7704, 0.8594], ["Si", 0.8471, 0.4849, 0.952], ["O", 0.9176, 0.8146, 0.6596], ["O", 0.2552, 0.0625, 0.675], ["O", 0.2092, 0.4054, 0.6213], ["O", 0.4342, 0.4665, 0.7034], ["O", 0.0041, 0.9707, 0.8346], ["O", 0.3527, 0.5476, 0.9217], ["Si", 0.7538, 0.38, 0.7417], ["Si", 0.3968, 0.2018, 0.9304], ["O", 0.8487, 0.4963, 0.8173], ["O", 0.1662, 0.8957, 0.9656], ["O", 0.649, 0.4896, 0.8893], ["O", 0.4886, 0.2688, 0.8625], ["O", 0.9891, 0.7124, 0.6157], ["O", 0.0478, 0.8126, 0.9177], ["O", 0.307, 0.3707, 0.8243], ["O", 0.0558, 0.6804, 0.6678], ["O", 0.5551, 0.8813, 0.8396], ["O", 0.6234, 0.0941, 0.6734], ["Nd", 0.2196, 0.2995, 0.7246], ["O", 0.3035, 0.1293, 0.6221], ["Si", 0.5884, 0.1883, 0.6949], ["Si", 0.3943, 0.7427, 0.65], ["Si", 0.5463, 0.7311, 0.7464], ["O", 0.4988, 0.0249, 0.6222], ["O", 0.2002, 0.3463, 0.9616], ["O", 0.9799, 0.4794, 0.9631], ["Si", 0.5388, 0.4501, 0.7646], ["Si", 0.3167, 0.689, 0.9274], ["O", 0.4072, 0.1904, 0.9637], ["Si", 0.5959, 0.7606, 0.8357], ["O", 0.1557, 0.6461, 0.7659], ["O", 0.4848, 0.5024, 0.6223], ["O", 0.495, 0.7984, 0.9193], ["O", 0.8693, 0.6502, 0.9631], ["O", 0.8202, 0.9792, 0.6656]]}, "definitions": "The barrier for holes is the channel's valence edge less the insulator's, and that for electrons is the insulator's conduction edge less the channel's. By our own rule, the glass's valence edge passes over one filled level for every 20 anions, which in oxides usually puts it 0.2 to 0.7 eV under the highest, and with nitrogen can put it further. Its conduction edge passes over up to as many empty levels that are spread over fewer than ten atoms.", "run_times": ["r²SCAN and HSE06 on the channel's crystal in our DFT code (4 atoms): 11 s on 16 vCPUs (Intel Xeon).", "melt, quench and vibrations of the glass with PET-MAD, 6 runs (115 atoms): 2,037 to 2,309 s each on 4 vCPUs (AMD EPYC).", "r²SCAN relaxation of the glass in our DFT code, 6 runs (115 atoms): 289 to 580 s each on 16 vCPUs (Intel Xeon).", "levels of the glass in our DFT code, once with HSE06 and twice with dielectric-dependent PBE0, 6 runs (115 atoms): 316 to 948 s each on 16 vCPUs (Intel Xeon).", "melt and quench of the insulator on the channel with PET-MAD, 10 runs (295 atoms): 845 to 1,666 s each on 16 vCPUs (AMD EPYC, Intel Xeon).", "r²SCAN relaxation of the stack in our DFT code, 10 runs (385 atoms): 523 to 1,460 s each on 16 vCPUs (Intel Xeon)."]}